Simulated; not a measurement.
{"what": "The least recoil energy that knocks Zr off a surface, as in sputtering and in the ion step of plasma atomic layer etching", "surface": "bare ZrN(100)", "kick": "It's given to the Zr atom, along the outward normal.", "series": "Other records change the material, its ending, the modifier, its coverage, the kicked atoms or the angle.", "method": "Born–Oppenheimer molecular dynamics in plane-wave PAW DFT, with r²SCAN in VASP, a cutoff of 400 eV and no dipole correction. It has a shifted 2×2 mesh, Gaussian smearing of 0.2 eV, whose free energy it follows, and the PAW files N and Zr_sv.", "search": "The kicked atoms are given one common velocity, and the rest start still, at 0 K. Velocity Verlet moves them on VASP's forces, with no thermostat and a time step that keeps each move under about 0.1 Å. As bonds stretch, the electrons are solved again from spin-polarised starts, and a lower state is taken. A trial near the threshold then goes back to about where that state became the lower. The energy that it still gains is added to the outward motion of the kicked atoms and their ligands. A trial ends once the leading atom has turned back, or has come clear, with whatever it carries, by 2.5 Å more than the covalent radii's sum and at least 4 Å, or by 0.8 Å less once it's over the whole slab and pulled by under 0.2 eV/Å. One that does neither in 1.6 ps or 700 steps, or that nears the slab's next image, counts as not leaving. One that is clear counts as leaving if it has energy to spare. That is its kinetic energy along the normal, less the binding that remains and the numerical drift of the total energy, of which a hot molecule, or one with atoms that weren't kicked, is charged only its rise's share. The binding comes from the slab and the fragment calculated apart, each neutral and as it stands. Kicks are tried until one that takes it off and one that doesn't lie within 6%. That assumes that a stronger kick never does less, which can fail where the atom runs into others or can take them with it. Where that seemed likely, a weaker kick was tried too.", "limits": "This is one site and one direction, and counts only the first flight. What leaves is taken to be neutral, and the electrons stay in their lowest state that was found. Their total spin is free to change, which a real flight may be too quick for, and would then cost more. There are no vibrations, which would spread the threshold, and no spin–orbit coupling, which would lower it for a heavy open-shell atom. It isn't the ion energy at which sputtering begins, since an ion passes on only part of its energy, and that has to be turned outwards.", "check_against_measurements": "Three thresholds in r²SCAN were checked against electron-beam damage. A threshold's largest part is the energy to free an atom, which was checked by 24 elements' cohesive energies, without zero-point or spin–orbit terms. In r²SCAN those are a mean of 0.36 eV (6%) off, and the differences between elements 0.51 eV (25%), of which 94% have the right sign. The three thresholds meet the marks that were set beforehand, and those differences miss theirs, of 20%. Neither check has a surface of this sort, so it's unchecked.", "slab": "Zr₃₂N₃₂, over 84 Å². The slab was cut from the bulk crystal, with 4 atomic layers. The lowest 2 are held at the bulk's places. Its lattice is r²SCAN+rVV10's, from our DFT code. Its free atoms were relaxed in r²SCAN in VASP, to a largest force of 0.03 eV/Å.", "threshold_in_r²SCAN": {"eV": 9.86, "between_eV": [9.848, 10.39], "found": "where the spare energy vanishes, by interpolation", "the_Zr_leaves_just_above_it_as": "Zr", "ratio_to_the_frozen_removal_energy": 1.02}, "the_kicked_atoms": {"about": "In r²SCAN, before the kick. Bonds are judged by distance, up to 1.25 times the covalent radii's sum, but none is counted between a compound's cations, and only one for an H on a non-metal. Bader's charges scatter by about 0.1 e between like atoms.", "kicked_mass_Da": 91.2, "depth_of_the_Zr_under_the_highest_atom_Å": 0.14, "bonds_to_the_rest_Å": {"Zr–N": [2.21, 2.29, 2.29, 2.29, 2.29]}, "Bader_charges_e": {"the_kicked_Zr": 1.96, "mean_of_the_atoms_that_hold_it": {"N": -1.92}}}, "frozen_removal_energy": {"about": "The energy to take the kicked atoms far away with every atom frozen, theirs and the slab's, as single points on the r²SCAN structure. The slab and the free atoms are each neutral, and each the lowest that a few starting spins led to. The other methods start from r²SCAN's electronic states, and only rVV10 has long-range dispersion. Nothing relaxes, so it's more than a desorption energy.", "eV": {"r²SCAN": 9.71, "r²SCAN+rVV10": 10.12, "PBEsol": 11.31, "RPBE": 9.18}, "the_methods": "agree that it costs energy", "spread_eV": 2.13, "spread_%_of_r²SCAN's": 21.9, "moments_in_r²SCAN_μB": {"free Zr": 4, "the slab that is left": 0.0}, "note": "That is r²SCAN's lowest state of the free atom, but the real one's has 2 unpaired electrons, by ASE's table."}, "trials_in_r²SCAN": [{"kick_eV": 9.848, "outcome": "Zr comes clear, but would fall back", "after_fs": 274, "steps_calculated": 108, "highest_rise_Å": 4.45, "kinetic_energy_along_the_normal_eV": 0.16, "binding_that_remains_eV": 0.17, "spare_eV": -0.01, "drift_of_the_total_energy_%_of_the_kick": 0.0}, {"kick_eV": 10.39, "outcome": "Zr leaves", "after_fs": 211, "steps_calculated": 84, "highest_rise_Å": 4.6, "kinetic_energy_along_the_normal_eV": 0.72, "binding_that_remains_eV": 0.19, "spare_eV": 0.4, "drift_of_the_total_energy_%_of_the_kick": 1.3}, {"kick_eV": 13.89, "outcome": "Zr leaves", "after_fs": 128, "steps_calculated": 57, "highest_rise_Å": 4.67, "kinetic_energy_along_the_normal_eV": 3.95, "binding_that_remains_eV": 0.14, "spare_eV": 3.94, "gained_by_changes_of_spin_state_eV": 0.32, "drift_of_the_total_energy_%_of_the_kick": -0.9}], "least_energy_of_a_particle_that_could_give_the_kick": {"about": "By the kinematics of one elastic head-on collision, from the r²SCAN threshold. They hold only for one direct hit from behind the atom, as by an electron that has crossed a thin foil, and aren't thresholds for a plasma's ions.", "an_ion_eV": {"He": 61.2, "Ne": 16.6, "Ar": 11.6, "Kr": 9.88, "Xe": 10.2}, "an_electron_keV": 314.0}, "tests_of_the_method": {"The frozen removal energy in r²SCAN on a shifted 4×4 mesh": {"eV": 9.97, "difference_eV": 0.26, "difference_%": 2.6}, "The whole search in PBEsol, on the slab relaxed in it at the same lattice": {"eV": 11.67, "difference_eV": 1.81, "difference_%": 18.3, "between_eV": [11.36, 11.98]}, "The whole search in RPBE, on the slab relaxed in it at the same lattice": {"eV": 9.9, "difference_eV": 0.03, "difference_%": 0.4, "between_eV": [9.583, 10.11]}}, "structure": {"about": "In Å, with atoms counted from 0.", "cell": [[9.154, 0.0, 0.0], [0.0, 9.154, 0.0], [0.0, 0.0, 20.9]], "symbols": ["Zr", "Zr", "Zr", "Zr", "Zr", "Zr", "Zr", "Zr", "N", "N", "N", "N", "N", "N", "N", "N", "Zr", "Zr", "Zr", "Zr", "Zr", "Zr", "Zr", "Zr", "N", "N", "N", "N", "N", "N", "N", "N", "Zr", "Zr", "Zr", "Zr", "Zr", "Zr", "Zr", "Zr", "N", "N", "N", "N", "N", "N", "N", "N", "Zr", "Zr", "Zr", "Zr", "Zr", "Zr", "Zr", "Zr", "N", "N", "N", "N", "N", "N", "N", "N"], "positions": [[2.289, 4.577, 2.0], [4.577, 6.866, 2.0], [2.289, 0.0, 2.0], [4.577, 2.289, 2.0], [6.866, 4.577, 2.0], [0.0, 6.866, 2.0], [6.866, 0.0, 2.0], [0.0, 2.289, 2.0], [4.577, 4.577, 2.0], [6.866, 6.866, 2.0], [4.577, 0.0, 2.0], [6.866, 2.289, 2.0], [0.0, 4.577, 2.0], [2.289, 6.866, 2.0], [0.0, 0.0, 2.0], [2.289, 2.289, 2.0], [4.577, 4.577, 4.289], [6.866, 6.866, 4.289], [4.577, 0.0, 4.289], [6.866, 2.289, 4.289], [0.0, 4.577, 4.289], [2.289, 6.866, 4.289], [0.0, 0.0, 4.289], [2.289, 2.289, 4.289], [6.866, 4.577, 4.289], [0.0, 6.866, 4.289], [6.866, 0.0, 4.289], [0.0, 2.289, 4.289], [2.289, 4.577, 4.289], [4.577, 6.866, 4.289], [2.289, 0.0, 4.289], [4.577, 2.289, 4.289], [6.866, 4.577, 6.612], [0.0, 6.866, 6.612], [6.866, 0.0, 6.612], [0.0, 2.289, 6.612], [2.288, 4.577, 6.612], [4.577, 6.866, 6.612], [2.289, 0.0, 6.612], [4.577, 2.289, 6.612], [0.0, 4.577, 6.611], [2.288, 6.866, 6.611], [0.0, 0.0, 6.611], [2.288, 2.288, 6.611], [4.577, 4.577, 6.611], [6.866, 6.866, 6.611], [4.577, 0.0, 6.611], [6.866, 2.288, 6.611], [0.0, 4.577, 8.817], [2.289, 6.866, 8.817], [0.0, 0.0, 8.817], [2.289, 2.289, 8.817], [4.577, 4.577, 8.817], [6.866, 6.866, 8.817], [4.577, 0.0, 8.817], [6.866, 2.289, 8.817], [2.289, 4.577, 8.953], [4.577, 6.866, 8.953], [2.289, 0.0, 8.953], [4.577, 2.289, 8.953], [6.866, 4.577, 8.953], [0.0, 6.866, 8.953], [6.866, 0.0, 8.953], [0.0, 2.289, 8.953]], "held_atoms": [0, 1, 2, 3, 4, 5, 6, 7, 8, 9, 10, 11, 12, 13, 14, 15, 16, 17, 18, 19, 20, 21, 22, 23, 24, 25, 26, 27, 28, 29, 30, 31], "kicked_atoms": [48], "direction_of_the_kick": [0, 0, 1], "moves_of_over_0.2_Å_by_the_end_of_the_trial_at_10.39_eV": {"N 40": [0.0, 0.0, -0.32], "Zr 48": [0.0, 0.0, 4.6], "N 56": [0.15, 0.0, -0.25], "N 57": [0.0, -0.09, 0.18], "N 58": [-0.1, 0.0, 0.18], "N 59": [0.0, 0.09, 0.18], "N 60": [-0.15, 0.0, -0.25], "N 61": [0.0, 0.14, -0.27], "N 62": [0.09, 0.0, 0.18], "N 63": [0.0, -0.14, -0.27]}}, "run_times": ["r²SCAN relaxation in VASP (64 atoms): 1,391 s on 32 vCPUs (AMD EPYC).", "single point in VASP (r²SCAN), 7 runs (63 to 64 atoms): 192 to 920 s each on 32 vCPUs (AMD EPYC, Intel Xeon).", "single points of a free atom or molecule in VASP, in several spin states (r²SCAN) (1 atoms): 1,186 s on 16 vCPUs (Intel Xeon).", "a leg of a r²SCAN trajectory in VASP, 15 runs (64 atoms): 2,214 to 9,738 s each on 32 vCPUs (AMD EPYC, Intel Xeon).", "PBEsol relaxation in VASP (64 atoms): 664 s on 32 vCPUs (AMD EPYC).", "a leg of a PBEsol trajectory in VASP, 6 runs (64 atoms): 1,692 to 9,099 s each on 32 vCPUs (AMD EPYC, Intel Xeon).", "single point in VASP (PBEsol), 2 runs (63 atoms): 387 to 393 s each on 32 vCPUs (AMD EPYC, Intel Xeon).", "single points of a free atom or molecule in VASP, in several spin states (PBEsol) (1 atoms): 264 s on 16 vCPUs (AMD EPYC).", "RPBE relaxation in VASP (64 atoms): 758 s on 32 vCPUs (AMD EPYC).", "a leg of a RPBE trajectory in VASP, 4 runs (64 atoms): 1,843 to 9,154 s each on 32 vCPUs (AMD EPYC).", "single point in VASP (RPBE), 2 runs (63 atoms): 335 to 341 s each on 32 vCPUs (AMD EPYC, Intel Xeon).", "single points of a free atom or molecule in VASP, in several spin states (RPBE) (1 atoms): 311 s on 16 vCPUs (AMD EPYC).", "single points in VASP (r²SCAN, r²SCAN+rVV10, PBEsol, RPBE), 2 runs (63 to 64 atoms): 365 to 597 s each on 32 vCPUs (AMD EPYC).", "single points of a free atom or molecule in VASP, in several spin states (r²SCAN, r²SCAN+rVV10, PBEsol, RPBE) (1 atoms): 1,006 s on 16 vCPUs (AMD EPYC).", "r²SCAN single point in VASP, with Bader's charges by critic2 (64 atoms): 513 s on 32 vCPUs (AMD EPYC)."]}